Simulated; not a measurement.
{"formula": "Cs", "space_group": "Im-3m", "property": "magnetic order and moments", "units": {"net spin moment": "μB per formula unit"}, "notes": ["The measured volume is a single paper's, mostly at room temperature, and other papers' can differ from it by 1 or 2%.", "A ground state's magnetic order is among collinear orders.", "A ground state's net spin moment is of the spins alone.", "A hybrid's magnetic order is among a few collinear orders from r²SCAN's search.", "The starting structure is a measured one from the Crystallography Open Database, with 1 atom in the primitive cell.", "Each ground state has the lowest of a few collinear magnetic orders, which needn't be the real crystal's.", "A method without structure_from relaxed the crystal itself. Its time sums all of its runs on this crystal, with any search of magnetic orders. A method with structure_from starts from that ground state, whose runs its time leaves out, and so does one with relaxed_again_from, which then relaxes the crystal by its own method. Runs on elements and free atoms, which many crystals share, are mostly left out too. Machines differ, so like runs' times can differ severalfold. K-points are counted before symmetry."], "calculated": {"the local density approximation": [{"method": "LDA", "program": "our DFT code", "values": {"magnetic order": "none", "net spin moment": 0.0}, "volume_above_measured_percent": -14.3, "vCPU_hours": 0.024, "longest_run": "Our DFT code, LDA relaxation (1 atom, 13×13×13 k-mesh, 4 steps): 8 s on 4 vCPUs (AMD EPYC)"}], "GGAs": [{"method": "AM05", "program": "VASP 6.6.1", "values": {"magnetic order": "none", "net spin moment": 0.0}, "volume_above_measured_percent": 5.6}, {"method": "BLYP", "program": "our DFT code", "values": {"magnetic order": "none", "net spin moment": 0.0}, "volume_above_measured_percent": 11.5, "vCPU_hours": 0.022, "longest_run": "Our DFT code, BLYP relaxation (1 atom, 10×10×10 k-mesh, 6 steps): 6 s on 4 vCPUs (AMD EPYC)"}, {"method": "PBE", "program": "our DFT code", "values": {"magnetic order": "none", "net spin moment": 0.0}, "volume_above_measured_percent": 4.5, "vCPU_hours": 0.042, "longest_run": "Our DFT code, PBE relaxation (1 atom, 13×13×13 k-mesh, 4 steps): 18 s on 4 vCPUs (Intel Xeon)"}, {"method": "PBEsol", "program": "our DFT code", "values": {"magnetic order": "none", "net spin moment": 0.0}, "volume_above_measured_percent": -3.0, "vCPU_hours": 0.026, "longest_run": "Our DFT code, PBEsol relaxation (1 atom, 13×13×13 k-mesh, 4 steps): 8 s on 4 vCPUs (AMD EPYC)"}, {"method": "revPBE", "program": "our DFT code", "values": {"magnetic order": "none", "net spin moment": 0.0}, "volume_above_measured_percent": 15.9, "vCPU_hours": 0.029, "longest_run": "Our DFT code, revPBE relaxation (1 atom, 10×10×10 k-mesh, spin-polarised, 7 steps): 11 s on 4 vCPUs (AMD EPYC)"}, {"method": "RPBE", "program": "our DFT code", "values": {"magnetic order": "none", "net spin moment": 0.0}, "volume_above_measured_percent": 18.1, "vCPU_hours": 0.036, "longest_run": "Our DFT code, RPBE relaxation (1 atom, 10×10×10 k-mesh, spin-polarised, 7 steps): 19 s on 4 vCPUs (Intel Xeon)"}], "GGAs with dispersion forces": [{"method": "BEEF-vdW", "program": "VASP 6.6.1", "values": {"magnetic order": "none", "net spin moment": 0.0}, "volume_above_measured_percent": 9.9}, {"method": "optB86b-vdW", "program": "VASP 6.6.1", "values": {"magnetic order": "none", "net spin moment": 0.0}, "volume_above_measured_percent": -6.0}, {"method": "optB88-vdW", "program": "VASP 6.6.1", "values": {"magnetic order": "none", "net spin moment": 0.0}, "volume_above_measured_percent": -8.0}, {"method": "PBE+D3", "program": "our DFT code", "values": {"magnetic order": "none", "net spin moment": 0.0}, "volume_above_measured_percent": -1.6, "vCPU_hours": 0.036, "longest_run": "Our DFT code, PBE+D3 relaxation (1 atom, 13×13×13 k-mesh, 4 steps): 17 s on 4 vCPUs (Intel Xeon)"}, {"method": "rev-vdW-DF2", "program": "VASP 6.6.1", "values": {"magnetic order": "none", "net spin moment": 0.0}, "volume_above_measured_percent": -4.4}, {"method": "revPBE+D3", "program": "our DFT code", "values": {"magnetic order": "none", "net spin moment": 0.0}, "volume_above_measured_percent": 5.6, "vCPU_hours": 0.032, "longest_run": "Our DFT code, revPBE+D3 relaxation (1 atom, 10×10×10 k-mesh, spin-polarised, 4 steps): 10 s on 4 vCPUs (AMD EPYC)"}, {"method": "rVV10", "program": "VASP 6.6.1", "values": {"magnetic order": "none", "net spin moment": 0.0}, "volume_above_measured_percent": -10.2}, {"method": "vdW-DF-cx", "program": "VASP 6.6.1", "qualified_as": {"magnetic order": "undecided"}, "values": {"magnetic order": "ferromagnetic", "net spin moment": 0.17}, "volume_above_measured_percent": -1.6}, {"method": "vdW-DF2", "program": "VASP 6.6.1", "values": {"magnetic order": "none", "net spin moment": 0.0}, "volume_above_measured_percent": -3.8}, {"method": "vdW-DF3-opt2", "program": "VASP 6.6.1", "values": {"magnetic order": "none", "net spin moment": 0.0}, "volume_above_measured_percent": -6.4}], "meta-GGAs": [{"method": "MS2", "program": "VASP 6.6.1", "values": {"magnetic order": "none", "net spin moment": 0.0}, "volume_above_measured_percent": 8.0}, {"method": "revTPSS", "program": "VASP 6.6.1", "values": {"magnetic order": "none", "net spin moment": 0.0}, "volume_above_measured_percent": 7.5}, {"method": "r²SCAN", "program": "our DFT code", "values": {"magnetic order": "none", "net spin moment": 0.0}, "volume_above_measured_percent": 10.7, "vCPU_hours": 0.067, "longest_run": "Our DFT code, r²SCAN relaxation (1 atom, 10×10×10 k-mesh, spin-polarised, 6 steps): 23 s on 4 vCPUs (AMD EPYC)"}, {"method": "r²SCAN", "program": "VASP 6.6.1", "values": {"magnetic order": "none", "net spin moment": 0.0}, "volume_above_measured_percent": 10.6}, {"method": "r²SCAN+D3", "program": "our DFT code", "values": {"magnetic order": "none", "net spin moment": 0.0}, "volume_above_measured_percent": 7.3, "vCPU_hours": 0.081, "longest_run": "Our DFT code, r²SCAN+D3 relaxation (1 atom, 13×13×13 k-mesh, spin-polarised, 4 steps): 18 s on 4 vCPUs (AMD EPYC)"}, {"method": "r²SCAN+D4", "program": "our DFT code", "values": {"magnetic order": "none", "net spin moment": 0.0}, "volume_above_measured_percent": 9.3, "vCPU_hours": 0.12, "longest_run": "Our DFT code, r²SCAN+D4 relaxation (1 atom, 12×12×12 k-mesh, spin-polarised, 2 steps): 39 s on 4 vCPUs (Intel Xeon)"}, {"method": "r²SCAN+rVV10", "program": "our DFT code", "values": {"magnetic order": "none", "net spin moment": 0.0}, "volume_above_measured_percent": 4.9, "vCPU_hours": 0.12, "longest_run": "Our DFT code, r²SCAN+rVV10 relaxation (1 atom, 13×13×13 k-mesh, spin-polarised, 4 steps): 45 s on 4 vCPUs (Intel Xeon)"}], "hybrid functionals": [{"method": "B3LYP", "program": "our DFT code", "values": {"magnetic order": "none", "net spin moment": 0.0}, "volume_above_measured_percent": 11.5, "vCPU_hours": 0.33, "longest_run": "Our DFT code, B3LYP relaxation (1 atom, 7×7×7 k-mesh, 4 steps): 55 s on 16 vCPUs (AMD EPYC)"}, {"method": "HSE06", "program": "our DFT code", "values": {"magnetic order": "none", "net spin moment": 0.0}, "volume_above_measured_percent": 8.5, "vCPU_hours": 0.58, "longest_run": "Our DFT code, HSE06 relaxation (1 atom, 7×7×7 k-mesh, 4 steps): 1.9 min on 16 vCPUs (AMD EPYC)"}, {"method": "HSE06+D3", "program": "our DFT code", "values": {"magnetic order": "none", "net spin moment": 0.0}, "volume_above_measured_percent": -1.4, "vCPU_hours": 0.35, "longest_run": "Our DFT code, HSE06+D3 relaxation (1 atom, 8×8×8 k-mesh, 5 steps): 50 s on 16 vCPUs (AMD EPYC)"}, {"method": "HSEsol", "program": "our DFT code", "values": {"magnetic order": "none", "net spin moment": 0.0}, "volume_above_measured_percent": 3.0, "vCPU_hours": 0.38, "longest_run": "Our DFT code, HSEsol relaxation (1 atom, 7×7×7 k-mesh, 5 steps): 69 s on 16 vCPUs (AMD EPYC)"}, {"method": "PBE0", "program": "our DFT code", "values": {"magnetic order": "none", "net spin moment": 0.0}, "volume_above_measured_percent": 9.3, "vCPU_hours": 0.32, "longest_run": "Our DFT code, PBE0 relaxation (1 atom, 7×7×7 k-mesh, 4 steps): 55 s on 16 vCPUs (AMD EPYC)"}, {"method": "r²SCAN0", "program": "our DFT code", "values": {"magnetic order": "none", "net spin moment": 0.0}, "volume_above_measured_percent": 11.8, "vCPU_hours": 0.3, "longest_run": "Our DFT code, r²SCAN0 relaxation (1 atom, 7×7×7 k-mesh, 4 steps): 52 s on 16 vCPUs (Intel Xeon)"}, {"method": "r²SCANh", "program": "our DFT code", "values": {"magnetic order": "none", "net spin moment": 0.0}, "volume_above_measured_percent": 10.7, "vCPU_hours": 0.18, "longest_run": "Our DFT code, r²SCANh relaxation (1 atom, 7×7×7 k-mesh, 2 steps): 24 s on 16 vCPUs (AMD EPYC)"}]}, "without_a_value": [{"methods": ["SCAN in VASP"], "why": "It gave no result. The electrons did not reach self-consistency."}, {"methods": ["OFR2 in VASP"], "why": "Our set-up doesn't run it."}]}